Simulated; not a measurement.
{"formula": "LaPdAgSi2", "space_group": "I-4m2", "property": "Bader charges", "method": {"name": "r²SCAN, with Bader's analysis of the density", "program": "our DFT code", "known_error": "In our tests on over 100 crystals, our DFT code's and VASP's mean charges of an element differed by 0.01 e in the median, and by about 0.3 e at most, in perchlorates, where our DFT code's match a calculation with all the electrons."}, "notes": ["A Bader charge is not an oxidation state: in a salt it's usually smaller, and in an alloy it also counts how the atoms share the space.", "Our own script averages the atoms' charges, and gives any maximum of the density on a bond between two like atoms of a non-metal or metalloid to those atoms.", "Electrons between the atoms, as in an electride, count as an atom's unless the density has a maximum there."], "structure": {"cell": {"a": 4.301, "c": 10.253}, "sites": [["La", "2a", 0, 0, 0], ["Pd", "2c", 0, 0.5, 0.25], ["Ag", "2d", 0, 0.5, 0.75], ["Si", "4e", 0, 0, 0.3845]], "relaxed_in": "r²SCAN", "starting_structure": "a calculated one from the Open Quantum Materials Database"}, "values": {"mean_charges_e": {"La": 1.57, "Pd": -0.71, "Ag": -0.38, "Si": -0.24}, "mean_basin_volumes_Å3": {"La": 21.1, "Pd": 19.8, "Ag": 18.6, "Si": 17.6}}, "ground_state": {"method": "r²SCAN", "program": "our DFT code", "energy_above_hull_meV_per_atom": 18, "magnetic_order": "none"}, "run_times": {"this_property": ["Our DFT code, r²SCAN single point with Bader charges (5 atoms, 972 k-points): 16 s on 4 vCPUs (AMD EPYC)."]}}